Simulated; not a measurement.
{"formula": "SrMnAsO6", "space_group": "P312", "property": "orbital make-up of the electronic states", "method": {"name": "r²SCAN+U (U = 1.7 eV on Mn), with Löwdin's projections of the states", "program": "our DFT code", "known_error": "In our tests on eleven compounds of Cr to Ni, VASP's U, which acts on other orbitals than our DFT code's, gave the d states 1 to 9 points more of the valence edge, in one made the lowest empty state another band's, and moved the d states' centre up by up to 0.4 eV and the anion's p down by up to 0.6 in the five where those were compared, while another choice of orbitals often changes a share by 10 to 60% of itself."}, "notes": ["Our DFT code projects the states on free atoms' orbitals, made orthogonal by Löwdin's method, and our own script averages over energy, so counts and shares are approximate.", "A shell's centre is the mean energy of the middle 80% of its filled states, over all its element's atoms, and its marks are the means around their 10% and 90% points. Its count includes its share of the bonds, so a formally empty shell has one too.", "What a shell has below the lowest energy that is counted, as in the 2s bands of N, O and F, is left out, so its count can be short.", "Energies are from the Fermi level, and states are counted down to −12 eV, or −17 for As 4s. A shell may have gaps between its marks, so its centre is a mean and needn't be a level. Weight in a distant band can pull a mark far out, and the centre too.", "The U lowers the filled states of the shell that it acts on and raises the empty ones, so these figures depend on its size.", "Densities of states are of both spins, and are converged to about 5%, except beside narrow peaks and in dips. Those at the Fermi level are averaged over about 0.1 eV, so beside a steep edge they take in its tail.", "The rest of the states lies in shells that aren't named, such as most elements' outer s, or in no orbital, as between the atoms. Most metals' empty p shells aren't projected on, so their neighbours' counts and shares take in part of that weight.", "The empty d shell of Sr is projected on for the shares, and not for the counts.", "The d shell of Sr is wide enough to take in part of the neighbours' states, so its weight at the Fermi level can be too high.", "The remaining notes are on the crystal's structure and ground state.", "r²SCAN+U can choose the wrong magnetic order, or give one to a crystal that really has none."], "caution": "The crystal's structure or ground state is in some doubt; see the notes after the results.", "structure": {"cell": {"a": 4.905, "c": 5.447}, "sites": [["Sr", "1a", 0, 0, 0], ["Mn", "1d", "1/3", "2/3", 0.5], ["As", "1f", "2/3", "1/3", 0.5], ["O", "6l", 0.3871, 0.0075, 0.3082]], "relaxed_in": "r²SCAN+U (U = 1.7 eV on Mn)", "starting_structure": "a calculated one from the Alexandria database"}, "values": {"filled_shells": {"Mn 3d": {"electrons_per_atom": 4.8, "centre_eV": -3.74, "lower_mark_eV": -5.7, "upper_mark_eV": -1.2}, "As 4s": {"electrons_per_atom": 0.6, "centre_eV": -8.79, "lower_mark_eV": -9.1, "upper_mark_eV": -7.2}, "As 4p": {"electrons_per_atom": 1.1, "centre_eV": -5.17, "lower_mark_eV": -5.9, "upper_mark_eV": -2.8}, "O 2p": {"electrons_per_atom": 4.9, "centre_eV": -2.45, "lower_mark_eV": -5.5, "upper_mark_eV": -0.6}}, "states_at_the_fermi_level_per_eV_per_atom": 0.2, "mean_states_per_eV_per_atom_in_ranges_from_the_fermi_level": {"−1.5 to 0 eV": 0.93, "−0.3 to 0 eV": 0.34, "0 to 0.3 eV": 0.33, "0 to 1.5 eV": 0.074}, "shares_at_the_fermi_level_percent": {"O 2p": 84, "Mn 3d": 14, "Sr 4d": 1, "the rest": 2}, "states_at_the_fermi_level_per_eV_per_atom_of_its_element": {"Sr 4d": 0.015, "Mn 3d": 0.25, "As 4s": 0.0, "As 4p": 0.004, "O 2p": 0.25}}, "ground_state": {"method": "r²SCAN+U", "program": "our DFT code", "energy_above_hull_meV_per_atom": 107, "magnetic_order": "ferromagnetic"}, "notes_on_the_results": {"notes": ["Within 1.5 eV of the Fermi level the density of states, per eV and atom and averaged over about 0.1 eV, is highest (1.46) at −1.00 eV. It stays above half of that from −1.73 to −0.48 eV, which reaches beyond those 1.5 eV. Within 1.5 eV of the Fermi level it is lowest (0.000) at the upper end of that range.", "The remaining notes are on the crystal's structure and ground state.", "The Mn ions lie on a symmetry axis and, by a rough count from the net moment, may have their d level partly filled, and no run started from a Jahn–Teller distortion that alternates from ion to ion. So r²SCAN+U could have missed a gap that needs such a distortion, or an order of the orbitals or charges.", "The electrons with a U may settle in several states, and this is the lowest that a search found in this cell.", "The crystal comes out as a metal with its U, which suits insulators: a U favours moments, and an order of charges or orbitals that would open a gap can be missed."]}, "run_times": {"this_property": ["Our DFT code, r²SCAN+U single point with density of states, 2 runs (9 atoms, 567 k-points, 3,072-point k-mesh for the density of states, spin-polarised): 47 to 57 s each on 16 vCPUs (AMD EPYC).", "Of these, the runs added for the analysis of the shells (methods run: r²SCAN+U) used 13 vCPU-minutes.", "Of these, the runs added for the analysis of the Fermi level (methods run: r²SCAN+U) used 15 vCPU-minutes.", "A calculation may also rest on runs that weren't added for it."]}}